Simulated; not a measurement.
{"formula": "Mg3RhCu2In3", "space_group": "P-62m", "property": "Bader charges", "method": {"name": "r²SCAN, with Bader's analysis of the density", "program": "our DFT code", "known_error": "In our tests on over 100 crystals, our DFT code's and VASP's mean charges of an element differed by 0.01 e in the median, and by about 0.3 e at most, in perchlorates, where our DFT code's match a calculation with all the electrons."}, "notes": ["A Bader charge is not an oxidation state: in a salt it's usually smaller, and in an alloy it also counts how the atoms share the space.", "Our own script averages the atoms' charges, and gives any maximum of the density on a bond between two like atoms of a non-metal or metalloid to those atoms.", "Electrons between the atoms, as in an electride, count as an atom's unless the density has a maximum there."], "structure": {"cell": {"a": 7.649, "c": 3.182}, "sites": [["Mg", "3f", 0.2744, 0, 0], ["Rh", "1b", 0, 0, 0.5], ["Cu", "2c", "1/3", "2/3", 0], ["In", "3g", 0.6238, 0, 0.5]], "relaxed_in": "r²SCAN", "starting_structure": "a calculated one from the Alexandria database"}, "values": {"mean_charges_e": {"Mg": 1.55, "Rh": -2.22, "Cu": -0.71, "In": -0.34}, "mean_basin_volumes_Å3": {"Mg": 6.1, "Rh": 28.9, "Cu": 19.8, "In": 24.8}}, "ground_state": {"method": "r²SCAN", "program": "our DFT code", "energy_above_hull_meV_per_atom": 80, "magnetic_order": "none"}, "run_times": {"this_property": ["Our DFT code, r²SCAN single point with Bader charges (9 atoms, 735 k-points): 24 s on 4 vCPUs (AMD EPYC)."]}}